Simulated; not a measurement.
{"formula": "MgZr2In3", "space_group": "Cmmm", "property": "Bader charges", "method": {"name": "r²SCAN, with Bader's analysis of the density", "program": "our DFT code", "known_error": "In our tests on over 100 crystals, our DFT code's and VASP's mean charges of an element differed by 0.01 e in the median, and by about 0.3 e at most, in perchlorates, where our DFT code's match a calculation with all the electrons."}, "notes": ["Sites are numbered by element in the order of the structure's list, and are given only where an element's atoms differ by 0.05 e or more.", "A Bader charge is not an oxidation state: in a salt it's usually smaller, and in an alloy it also counts how the atoms share the space.", "Our own script averages the atoms' charges, and gives any maximum of the density on a bond between two like atoms of a non-metal or metalloid to those atoms.", "Electrons between the atoms, as in an electride, count as an atom's unless the density has a maximum there."], "structure": {"cell": {"a": 4.235, "b": 13.769, "c": 4.479}, "sites": [["Mg", "2a", 0, 0, 0], ["Zr", "4j", 0, 0.161, 0.5], ["In", "2c", 0.5, 0, 0.5], ["In", "4i", 0, 0.3293, 0]], "relaxed_in": "r²SCAN", "starting_structure": "a calculated one from the Alexandria database"}, "values": {"mean_charges_e": {"Mg": 1.45, "Zr": 0.92, "In": -1.09}, "charges_of_unlike_sites_e": {"In1": -1.19, "In2": -1.05}, "mean_basin_volumes_Å3": {"Mg": 7.1, "Zr": 18.9, "In": 28.6}}, "ground_state": {"method": "r²SCAN", "program": "our DFT code", "energy_above_hull_meV_per_atom": 0, "magnetic_order": "none"}, "run_times": {"this_property": ["Our DFT code, r²SCAN single point with Bader charges (6 atoms, 672 k-points): 18 s on 4 vCPUs (AMD EPYC)."]}}